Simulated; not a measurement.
{"formula": "GeAs2Te4", "space_group": "R-3m", "property": "a calculation that gave no result", "of": {"calculation": "a search for hops corrected by DFT", "settings": {"ion": "Ge", "by": "interstitial", "directions": 1}}, "method": {"name": "a search for hops corrected by DFT, for the crystal as relaxed in r²SCAN+rVV10", "program": "UPET 0.3.1, and the DFT code"}, "notes": ["The remaining notes are on the crystal's structure and ground state.", "The ground state's two gaps alone don't show whether spin–orbit coupling has inverted the bands.", "With spin–orbit coupling a gap in r²SCAN+rVV10 is usually too narrow, unless the bands are inverted, so it needn't be nearer the real one than the gap without."], "caution": "The crystal's structure or ground state is in some doubt; see the notes after the results.", "structure": {"cell": {"a": 4.094, "c": 39.769}, "sites": [["Ge", "3a", 0, 0, 0], ["As", "6c", 0, 0, 0.4237], ["Te", "6c", 0, 0, 0.1295], ["Te", "6c", 0, 0, 0.2896]], "relaxed_in": "r²SCAN+rVV10", "starting_structure": "a calculated one from the Materials Project"}, "ground_state": {"method": "r²SCAN+rVV10", "program": "dft", "energy_above_hull_meV_per_atom": 22, "magnetic_order": "none"}, "notes_on_the_results": {"notes": ["No barrier is given for interstitial Ge, since DFT didn't settle the saddle in 10 steps from the learned potential's structure. The search ran in the learned potential PET-OMat, in a supercell of 112 atoms that repeats every 16.3 Å, with the crystal's lattice held. The interstitial is made by adding Ge²⁺, against a uniform background charge. The crystal's gap is too narrow to tell whether the interstitial keeps that charge, or passes some of it to the bands. As the potential relaxes it in this supercell, without DFT, the interstitial can rest in several forms. Form A is at (0.33, 0.67, 0.17), with 6 Te at 2.88 Å and 2 As at 3.26 Å. Form B, which is 0.26 eV higher, is at (0.00, 0.00, 0.18), with 4 Te at 2.59 to 2.66 Å and 3 As at 3.53 Å. Form C, which is 0.31 eV higher, is at (0.22, 0.44, 0.24), with 1 As at 2.44 Å and 3 Te at 2.66 Å (1 atom of As has moved 1.6 Å). Form D, which is 0.52 eV higher, is a pair of Ge atoms 2.40 Å apart that share one Ge site. In r²SCAN+rVV10, form D is the lowest, and form A is 0.30 eV higher. Energies are counted from the interstitial's lowest form, and the potential's values, in the same supercell, are in brackets. Those values, all of the potential's other figures below and the lengths of the hops come from structures that the potential relaxed and DFT didn't. The potential's figures are counted from its own lowest form, which it puts 0.52 eV below the one that is lowest in r²SCAN+rVV10. The interstitial's hop calculated in r²SCAN+rVV10 is one from form D to form C, in which 2 atoms move together, by 3.36 and 1.18 Å, with its saddle at 0.65 eV (0.64). DFT's steps broke off before they had settled the saddle at 0.65 eV, so that energy is only the last step's, and is no result. The potential's own energies, on structures that it relaxed and DFT didn't, give 0.64 eV in this supercell. Taken as they stand, DFT's give a path in the ab plane at 0.65 eV. That figure comes from a run that broke down, so it is no result. Within one search, any second potential only recalculates the energies, with no atom moved, and its figures aren't given here.", "The remaining notes are on the crystal's structure and ground state.", "In r²SCAN+rVV10, a gap as narrow as this crystal's is often half the real one, or less."]}, "run_times": {"this_calculation": ["The learned potential PET-MAD, relaxations and nudged elastic bands for an interstitial's hops, then single points of the smaller cell in PET-OMat (113 atoms, at least 9 paths, minima and saddles relaxed again with 225 atoms): 4.9 h on 16 vCPUs (AMD EPYC).", "The learned potential PET-OMat, relaxations and nudged elastic bands for an interstitial's hops, then single points of the smaller cell in PET-MAD (113 atoms, at least 14 paths, minima and saddles relaxed again with 225 atoms): 2.6 h on 16 vCPUs (AMD EPYC).", "The learned potential PET-OMat, finite-difference Hessian to precondition DFT's steps, 3 runs (113 atoms): 2.1 to 2.2 min each on 4 vCPUs (AMD EPYC), summing to 6.5 min.", "r²SCAN+rVV10 single point, 18 runs (113 atoms, 1 k-point, charged cell): 12 to 49 s each on 16 vCPUs, summing to 7.8 min.", "Together these used 122 vCPU-hours."]}}